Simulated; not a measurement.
{"formula": "Rb4ThMo4O16", "space_group": "C2/c", "property": "point defect", "of": {"defect": "Ba on Rb's site", "site": ["Rb", "8f", 0.2253, 0.2523, 0.6494]}, "method": {"name": "r²SCAN supercell at one k-point, searched from several starting structures in PBEsol, corrected for its size, and set against HSE06's band edges", "program": "VASP 6.6.1, with our DFT code for the band edges and the permittivity, and pydefect 0.10.1 for the correction"}, "notes": ["Charges from +1 to −1 were calculated, in a supercell of 100 atoms whose images lie 12.8 Å apart. There, at one mean-value k-point, away from Γ, VASP relaxed eleven defect structures with PBEsol, and then, with r²SCAN, the best at each charge that the defect held. A relaxation stops, often at its first step in the second functional, once it is predicted to gain under 4 meV more in the first or 8 meV in the second, and that gain is counted. One that runs out of steps may have up to 50 meV left. The size correction (after Kumagai and Oba) uses a static permittivity of 7.3 to 10.3 by axis. Of two sites it is on the one that is lowest at a charge of +1, by 0.12 eV in PBEsol. Its other charges were started only there, and on another site its levels may differ.", "Only the nearest neighbours are listed, so longer bonds may be left out. In such a compound of Mo, HSE06's gap may be too wide as well as too narrow, and the levels' depths err with it. The edges' error also passes into the formation energies of charged states, and of those with a shallow or localised carrier.", "The remaining notes are on the crystal's structure and ground state.", "In a wide-gap oxide of Ti, V, Nb, Ta, Mo or W, the gap in r²SCAN is typically 0 to 15% below the measured edge of absorption, by our tests."], "caution": "Some of these results are doubtful; see the notes after them.", "values": {"host_band_gap_eV": 5.15, "stable_charges": [1, 0], "further_charges_may_be_stable": true, "transition_levels": [{"charges": "+1/0", "above_valence_band_eV": 3.82, "below_conduction_band_eV": 1.33, "kind": "electron localised at the defect"}], "formation_energy_with_fermi_level_at_valence_band_top_eV": {"+1": -3.01, "0": 0.81}, "formation_energy_with_fermi_level_in_mid_gap_eV": -0.44, "growth_for_these_energies": {"favours_the_defect": "most", "chemical_potentials_from_elements_at_0_K_eV": {"Ba": -5.24, "Rb": -2.35}, "in_equilibrium_with": ["solid Rb₈ThMo₆O₂₄ from the Materials Project", "solid MoO₂ from the Materials Project", "solid ThO₂ from the Materials Project", "solid BaMoO₄ from the Materials Project"]}, "unpaired_electrons": {"+1": 0, "0": 1}, "capture_of_a_carrier": {"charge_before": 0, "captures": "hole", "zero_phonon_line_eV": 3.82, "relaxation_energy_eV": 1.16, "mean_phonon_energy_meV": 84, "huang_rhys_factor": 13.9, "classical_barrier_to_nonradiative_capture_eV": 1.51, "emission_peak_if_radiative_eV": 2.66, "emission_width_at_300_K_eV": 0.77}}, "structure": {"cell": {"a": 26.921, "b": 6.39, "c": 11.408, "beta": 114.05}, "sites": [["Rb", "8f", 0.1106, 0.2483, 0.2058], ["Rb", "8f", 0.2253, 0.2523, 0.6494], ["Th", "4e", 0, 0.7475, 0.25], ["Mo", "8f", 0.0509, 0.2453, 0.474], ["Mo", "8f", 0.1637, 0.2176, 0.9182], ["O", "8f", 0.0027, 0.0535, 0.381], ["O", "8f", 0.0318, 0.362, 0.5919], ["O", "8f", 0.0554, 0.4408, 0.3678], ["O", "8f", 0.0911, 0.1583, 0.8393], ["O", "8f", 0.114, 0.1328, 0.5546], ["O", "8f", 0.1806, 0.4221, 0.8389], ["O", "8f", 0.1834, 0.2852, 0.0804], ["O", "8f", 0.1976, 0.01, 0.4051]], "relaxed_in": "r²SCAN", "starting_structure": "a measured one from the Crystallography Open Database"}, "ground_state": {"method": "r²SCAN", "program": "our DFT code", "energy_above_hull_meV_per_atom": 0, "magnetic_order": "none"}, "notes_on_the_results": {"notes": ["Aligned by the mean electrostatic potential, HSE06's valence-band top lies 0.71 eV below r²SCAN's, and its conduction-band bottom 0.37 eV above r²SCAN's, whose gap is 4.06 eV with the supercell's settings. These values leave out spin–orbit coupling, which hardly changes the ground state's gap. Unless it is said below, a deep level stays put while those edges move, so its depth changes by that edge's shift.", "At the level (+1/0) the electron is localised on a single Mo (one with 4 O neighbours). Its energy is taken from the orbital that it fills, in the distorted cell with that orbital empty, since r²SCAN would spread it out, and moves with the conduction-band bottom from r²SCAN to HSE06. It isn't known whether the defect can turn negative, since no starting structure put a second electron into the first one's distortion.", "At a charge of +1, it has 7 O at 2.69 to 3.10 Å, where Rb had 7 O at 2.84 to 3.26 Å. At a charge of 0 the defect has the localised electron. 67% of its orbital is on one Mo, with 20% in all on three O nearby. The Mo's 4 bonds to O, of 1.72 to 1.79 Å, lengthen by between 0.03 and 0.09 Å.", "At a charge of 0 the defect can capture a hole from the valence-band top, which frees 3.82 eV. The atoms then move, by 2.9 amu^½ Å in mass-weighted distance, and give 1.16 eV to phonons, so the emission peaks at 2.66 eV. Of that relaxation, 0.35 eV is the correction for the cell's size, mostly for the ions' polarisation beyond it. The motion and its forces are only those within the cell. By the forces that set off that motion, the phonons' mean energy is 84 meV, and so the Huang–Rhys factor is 14. That makes the band 0.74 eV wide at half its height in the cold, and 0.77 eV at 300 K. The two states' parabolas cross 1.5 eV up, which is the classical barrier to capture without light. Any error in HSE06's gap passes into these energies. Stiff modes rule the phonons' mean energy, so the Huang–Rhys factor is a lower bound. The hole is taken from its band's edge, though by this method it first traps itself in this crystal, by 0.89 eV, which would lower the zero-phonon line by as much. In our tests in GaN, this method's emission peaks were 0.15 to 0.9 eV too low.", "At a charge of −1 the extra electrons spread widely from each of the search's usual starting structures that settled in PBEsol, whose conduction band lies too low. A DX centre isn't ruled out.", "By this method an electron also traps itself in the perfect crystal, by 1.05 eV, so no more than the rest of its depth binds it to the defect.", "O₂ is taken as no richer than at 1000 K and 1 bar, and all else is at 0 K. With the Fermi level less than 3.01 eV above the valence-band top its energy is below zero, so it would form until it had pushed the Fermi level back."], "on_the_method": {"known_error": "Twenty donors' levels were 0.15 eV from measured ones on average, but the seven deeper than 0.1 eV were 0.4 off and the worst 1.4; formation energies were 0.5 eV off for Schottky and Frenkel pairs, nearly all in halides, and a like calculation of neutral oxygen vacancies was 0.8 eV off."}}, "run_times": {"this_property": ["Our DFT code, r²SCAN single point (50 atoms, 15 k-points): 12 s on 16 vCPUs (AMD EPYC).", "Our DFT code, HSE06 single point with band energies (50 atoms, 9 k-points, bands at 4 k-points): 6.1 min on 32 vCPUs (AMD EPYC).", "Our DFT code, r²SCAN single point with band energies (50 atoms, 36 k-points, bands at 4 k-points): 22 s on 16 vCPUs (AMD EPYC).", "Our DFT code, r²SCAN DFPT Γ-point phonons, permittivity and Born charges with their ground state (50 atoms, 15 k-points, further k-points of its own for the field's response): 4.4 min on 16 vCPUs (AMD EPYC).", "pydefect, finite-size charge corrections, 16 runs: 2 to 3 s each on 4 vCPUs, summing to 37 s.", "Its runs, timed or not, include those on the perfect crystal, and any on an element, but not those behind its hull of competing phases."]}}